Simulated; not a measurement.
{"material": "Hf0.5Zr0.5O2 with Y on 6.25% of the cation sites and compensating vacancies on 1.56% of the O sites, as a (001) film at 0% biaxial strain", "wanted": "its permittivity, stiffness and piezoelectric constants", "series": ["Hf0.5Zr0.5O2 with 2 X on cation sites and 1 anion vacancy, in a cell of 32 formula units, as a (001) film at 0% strain: the element X changes", "Fluorite oxides with 2 Y on cation sites and 1 anion vacancy, in a cell of 32 formula units, as a (001) film at 0% strain: the host changes", "Hf0.5Zr0.5O2 with 2n Y on cation sites and n anion vacancies, in a cell of 32 formula units, as a (001) film at 0% strain: the number n changes", "Hf0.5Zr0.5O2 with 2 Y on cation sites and 1 anion vacancy, in a cell of 32 formula units, as a (001) film: the strain changes"], "method": "Plane-wave PAW DFT in our DFT code, at 0 K, in a neutral periodic cell of 32 formula units, Hf15Zr15Y2O63, with a smooth cutoff centred at 570 eV (510 in HSE06). Structures were searched with the learned potential PET-MAD, and relaxed on the forces of r²SCAN+rVV10. The cations are in one fixed quasi-random arrangement. Vacancies and guest anions are on the lowest sites that a search of each stress-free phase found. The search for the tetragonal phase leans against forms in which Hf and Zr lose their eighth bond, so such a form can lie lower. The film is a bulk cell with no surfaces, whose plane is held at this strain from the same composition's stress-free polar phase (positive is tensile). It can stretch and shear out of that plane. The other phases are clamped to that plane, each in the lowest of the orientations that fit it best. One that wasn't found may last in an orientation that fits less well. Values in r²SCAN, PBEsol and LDA are each relaxed again in that functional, on its own lattice. Gaps are between the last filled and the first empty level on four k-points that include Γ, after a search for lower electronic states, and HSE06's are on the r²SCAN+rVV10 structures. Optical permittivities and Born charges are by perturbation theory, on k-points that our DFT code refines. The ions' harmonic response, the stiffness and the Berry phases are by finite differences on the k-point (¼, ¼, ¼).", "definitions": "Permittivities are relative and at fixed strain, stiffnesses are at fixed field, and piezoelectric constants are the proper ones. All are those of one domain, with no part from moving walls, hopping defects or a change of phase. Axes 1, 2 and 3 are x, y and z, which lie along or near each cell's a, b and c. In the polar phase a is the long axis, and c points along the polarisation as counted from the fluorite structure. The tetragonal phase has a cell like the fluorite's, and its fourfold axis is that of its largest shift, which is usually a. d33f is along the normal of the film, with the plane across it clamped. A mean is a third of the trace. Stiffnesses are the slopes of the stress in the strained state, and C13 is that of σ3. The effective polar frequency is that at which one vibration with all the Born charges' strength would give the ions' part of the permittivity. The shifts are means along axis 3, for a field or a strain along it, and linearity is tested only there. Coordinations are Hoppe's effective ones.", "known_errors": ["Mean errors of r²SCAN+rVV10 against measurements at room temperature, with marks that were set beforehand: monoclinic and polar fluorites' static permittivity, 17% on 4 values (mark 25%); bulk yttria-stabilised zirconia's static permittivity, 21% on 4 values (mark 20%) and 44% on 1 change with doping, which misses; doped tetragonal and cubic films' static permittivity, 41% on 6 values (mark 25%), which misses; yttria-stabilised zirconia's optical permittivity, 9% on 1 value (mark 10%).", "For HfO2 and its alloys alone, the sizes were off by these amounts: static permittivity −31 to +145% (8 values).", "For ZrO2 and its alloys alone, the sizes were off by these amounts: static permittivity −11 to +27% (6 values); optical permittivity +9% (1 value).", "Laboratories differ by up to about half on these permittivities. Stiffnesses, piezoelectric constants, strained films and uncompensated vacancies weren't checked against measurements.", "Against denser k-meshes, in one or two doped cells, the semilocal permittivities, stiffnesses and e33 moved by 0.2% at most, and the shears' e by under 2%, but the one k-point splits tetragonal HfO2's two equal principal values by up to 6%.", "In 16 polar cells VASP, along our DFT code's patterns of shifts, differed on average by 2.9% in the ions' part of ε33, 3.7% in e33 and 0.6% in C33.", "In 3 doped hafnias, the standard deviation between two or three quasi-random arrangements was 0 to 2% in the monoclinic phase's mean static permittivity, 1 to 5% in the polar one's, 18 to 39% in the tetragonal one's and 7 to 43% in e33.", "In 5 doped zirconias, the standard deviation between two or three quasi-random arrangements was 0 to 1% in the monoclinic phase's mean static permittivity, 1 to 10% in the polar one's, 2 to 7% in the tetragonal one's and 3 to 32% in e33."], "doubts": ["Some of these results are doubtful; see the notes after them."], "phases": {"polar orthorhombic (Pca2₁)": {"mean_static_permittivity": {"r²SCAN+rVV10": 22.8, "r²SCAN": 23.6, "PBEsol": 24.1, "LDA": 22.8}, "static_permittivity_normal_to_the_film": {"r²SCAN+rVV10": 24.6, "r²SCAN": 25.3, "PBEsol": 25.5, "LDA": 24.2}, "static_permittivity_11_22_33": {"r²SCAN+rVV10": [19.8, 24.1, 24.6], "r²SCAN": [20.3, 25.0, 25.3], "PBEsol": [21.0, 25.9, 25.5], "LDA": [19.9, 24.4, 24.2]}, "mean_optical_permittivity": {"r²SCAN+rVV10": 4.82, "r²SCAN": 4.79, "PBEsol": 5.24, "LDA": 5.24}, "e33_C_per_m2": {"r²SCAN+rVV10": -1.42, "r²SCAN": -1.25, "PBEsol": -1.32, "LDA": -1.51}, "e31_C_per_m2": {"r²SCAN+rVV10": -1.28, "r²SCAN": -1.53, "PBEsol": -1.22, "LDA": -0.89}, "e32_C_per_m2": {"r²SCAN+rVV10": -1.56, "r²SCAN": -1.54, "PBEsol": -1.47, "LDA": -1.45}, "e15_C_per_m2": {"r²SCAN+rVV10": -0.18, "r²SCAN": -0.24, "PBEsol": -0.19, "LDA": -0.1}, "e24_C_per_m2": {"r²SCAN+rVV10": 0.65, "r²SCAN": 0.64, "PBEsol": 0.69, "LDA": 0.72}, "d33f_pm_per_V": {"r²SCAN+rVV10": -3.77, "r²SCAN": -3.29, "PBEsol": -3.62, "LDA": -4.02}, "C11_C22_C33_GPa": {"r²SCAN+rVV10": [374, 386, 380], "r²SCAN": [354, 385, 383], "PBEsol": [360, 372, 367], "LDA": [395, 390, 380]}, "C23_C13_C12_GPa": {"r²SCAN+rVV10": [127, 116, 150], "r²SCAN": [127, 108, 140], "PBEsol": [126, 116, 146], "LDA": [134, 133, 166]}, "C44_C55_C66_GPa": {"r²SCAN+rVV10": [87, 83, 118], "r²SCAN": [85, 77, 114], "PBEsol": [81, 77, 112], "LDA": [85, 85, 121]}, "gap_eV": {"r²SCAN+rVV10": 3.79, "r²SCAN": 3.87, "PBEsol": 3.4, "LDA": 3.35, "HSE06": 4.9}, "lattice_constants_A": {"r²SCAN+rVV10": [5.262, 5.055, 5.092], "r²SCAN": [5.278, 5.067, 5.106], "PBEsol": [5.253, 5.05, 5.084], "LDA": [5.207, 5.012, 5.042]}, "what_explains_them_in_r²SCAN+rVV10": {"angles_deg": [89.7, 90.0, 90.0], "volume_per_cation_site_A3": 33.86, "density_g_per_cm3": 8.017, "by_element": {"Y": {"coordination": 6.4, "bond_A": 2.257, "bader_charge_e": 2.24, "mean_born_charge_e": 3.97, "shift_against_O_pm_per_MV_per_cm": 1.03, "shift_against_O_pm_per_percent_of_strain": -1.74}, "Hf": {"coordination": 6.7, "bond_A": 2.131, "bader_charge_e": 2.73, "mean_born_charge_e": 5.21, "shift_against_O_pm_per_MV_per_cm": 0.8, "shift_against_O_pm_per_percent_of_strain": -1.04}, "Zr": {"coordination": 6.6, "bond_A": 2.142, "bader_charge_e": 2.69, "mean_born_charge_e": 5.29, "shift_against_O_pm_per_MV_per_cm": 0.84, "shift_against_O_pm_per_percent_of_strain": -1.03}, "O": {"coordination": 3.4, "bond_A": 2.14, "bader_charge_e": -1.36, "mean_born_charge_e": -2.63}}, "mean_stress_in_the_plane_GPa": 0.0, "anions'_mean_polar_shift_A": 0.272, "vacancies'_and_guest_anions'_sites": [{"what": "anion vacancy", "bonded_sites": ["Hf", "Y", "Zr"], "nearest_dopant_A": 2.0}], "effective_polar_frequency_per_cm": 304, "ions'_part_of_the_permittivity_33": {"linear": 19.9, "between fields of ±1 MV/cm": 19.9}, "with_the_ions_clamped": {"e33_C_per_m2": 0.6, "C33_GPa": 430}, "ions'_part_of_e33_C_per_m2": {"linear": -2.01, "between strains of ±0.5%": -2.02}}}, "tetragonal (P4₂/nmc)": {"orientation": "It has its fourfold axis in the film's plane.", "mean_static_permittivity": {"r²SCAN+rVV10": 40.1, "r²SCAN": 46.3, "PBEsol": 39.7, "LDA": 35.1}, "static_permittivity_normal_to_the_film": {"r²SCAN+rVV10": 43.7, "r²SCAN": 62.1, "PBEsol": 42.3, "LDA": 38.7}, "static_permittivity's_principal_values": {"r²SCAN+rVV10": [20.8, 37.8, 61.7], "r²SCAN": [21.4, 34.8, 82.8], "PBEsol": [22.4, 38.4, 58.1], "LDA": [22.0, 35.6, 47.8]}, "mean_optical_permittivity": {"r²SCAN+rVV10": 4.82, "r²SCAN": 4.79, "PBEsol": 5.25, "LDA": 5.26}, "gap_eV": {"r²SCAN+rVV10": 4.63, "r²SCAN": 4.6, "PBEsol": 4.1, "LDA": 4.12, "HSE06": 5.77}, "lattice_constants_A": {"r²SCAN+rVV10": [5.262, 5.055, 5.095], "r²SCAN": [5.278, 5.067, 5.113], "PBEsol": [5.253, 5.05, 5.088], "LDA": [5.207, 5.012, 5.043]}, "share_of_Hf_and_Zr_with_eight_bonds_of_those_that_vacancies_allow": {"r²SCAN+rVV10": 0.46, "r²SCAN": 0.42, "PBEsol": 0.42, "LDA": 0.53}, "what_explains_them_in_r²SCAN+rVV10": {"angles_deg": [91.1, 89.0, 90.0], "volume_per_cation_site_A3": 33.87, "density_g_per_cm3": 8.015, "by_element": {"Y": {"coordination": 7.5, "bond_A": 2.316, "bader_charge_e": 2.26, "mean_born_charge_e": 3.97, "shift_against_O_pm_per_MV_per_cm": 1.2}, "Hf": {"coordination": 6.4, "bond_A": 2.124, "bader_charge_e": 2.73, "mean_born_charge_e": 5.23, "shift_against_O_pm_per_MV_per_cm": 3.05}, "Zr": {"coordination": 6.6, "bond_A": 2.15, "bader_charge_e": 2.69, "mean_born_charge_e": 5.33, "shift_against_O_pm_per_MV_per_cm": 2.46}, "O": {"coordination": 3.3, "bond_A": 2.146, "bader_charge_e": -1.36, "mean_born_charge_e": -2.64}}, "mean_stress_in_the_plane_GPa": 1.2, "anions'_mean_tetragonal_shift_along_a_b_c_A": [0.27, 0.0, 0.05], "vacancies'_and_guest_anions'_sites": [{"what": "anion vacancy", "bonded_sites": ["Hf", "Hf", "Zr", "Zr"], "nearest_dopant_A": 4.1}], "effective_polar_frequency_per_cm": 216, "ions'_part_of_the_permittivity_33": {"linear": 38.8, "between fields of ±1 MV/cm": 61.5}}}, "monoclinic (P2₁/c)": {"orientation": "It has its long axis (when stress-free) along the film's normal and its twofold axis in the film's plane.", "mean_static_permittivity": {"r²SCAN+rVV10": 18.1, "r²SCAN": 18.5, "PBEsol": 19.0, "LDA": 17.9}, "static_permittivity_normal_to_the_film": {"r²SCAN+rVV10": 15.5, "r²SCAN": 16.0, "PBEsol": 16.2, "LDA": 15.3}, "static_permittivity's_principal_values": {"r²SCAN+rVV10": [15.2, 19.2, 19.7], "r²SCAN": [15.6, 19.7, 20.1], "PBEsol": [16.0, 20.1, 20.8], "LDA": [15.1, 19.0, 19.8]}, "mean_optical_permittivity": {"r²SCAN+rVV10": 4.67, "r²SCAN": 4.63, "PBEsol": 5.05, "LDA": 5.06}, "gap_eV": {"r²SCAN+rVV10": 4.18, "r²SCAN": 4.25, "PBEsol": 3.74, "LDA": 3.68, "HSE06": 5.3}, "lattice_constants_A": {"r²SCAN+rVV10": [5.262, 5.055, 5.295], "r²SCAN": [5.278, 5.067, 5.324], "PBEsol": [5.253, 5.05, 5.304], "LDA": [5.207, 5.012, 5.252]}, "what_explains_them_in_r²SCAN+rVV10": {"angles_deg": [98.5, 90.1, 90.0], "volume_per_cation_site_A3": 34.83, "density_g_per_cm3": 7.795, "by_element": {"Y": {"coordination": 6.8, "bond_A": 2.263, "bader_charge_e": 2.24, "mean_born_charge_e": 3.91, "shift_against_O_pm_per_MV_per_cm": 0.44}, "Hf": {"coordination": 6.6, "bond_A": 2.121, "bader_charge_e": 2.72, "mean_born_charge_e": 5.13, "shift_against_O_pm_per_MV_per_cm": 0.43}, "Zr": {"coordination": 6.6, "bond_A": 2.136, "bader_charge_e": 2.68, "mean_born_charge_e": 5.22, "shift_against_O_pm_per_MV_per_cm": 0.46}, "O": {"coordination": 3.4, "bond_A": 2.134, "bader_charge_e": -1.35, "mean_born_charge_e": -2.59}}, "mean_stress_in_the_plane_GPa": -1.2, "vacancies'_and_guest_anions'_sites": [{"what": "anion vacancy", "bonded_sites": ["Hf", "Hf", "Zr"], "nearest_dopant_A": 3.5}], "effective_polar_frequency_per_cm": 347, "ions'_part_of_the_permittivity_33": {"linear": 11.0, "between fields of ±1 MV/cm": 11.0}}}}, "r²SCAN+rVV10_structure_of_the_polar_phase": {"cell_A": [[10.525, 0.0, 0.0], [0.0, 10.11, 0.0], [0.002, 0.062, 10.183]], "fractional_positions": {"Y": "0.9883 0.9953 0.9969; 0.7652 0.4860 0.7417", "Hf": "0.9845 0.9900 0.5015; 0.0191 0.7588 0.2502; 0.9847 0.4906 0.4964; 0.0153 0.2585 0.7498; 0.7355 0.7589 0.4979; 0.7341 0.2557 0.4981; 0.4985 0.7634 0.7410; 0.5145 0.7586 0.2488; 0.4860 0.4902 0.0034; 0.4868 0.4881 0.5036; 0.5160 0.2566 0.7517; 0.2662 0.9909 0.2481; 0.2347 0.7572 0.0001; 0.2325 0.7580 0.4979; 0.2331 0.2615 0.0036", "Zr": "0.0170 0.7554 0.7495; 0.9854 0.4910 0.9999; 0.0175 0.2593 0.2503; 0.7650 0.9882 0.7465; 0.7679 0.9942 0.2553; 0.7405 0.7675 0.0183; 0.7658 0.4919 0.2509; 0.7351 0.2584 0.0020; 0.4841 0.9923 0.9972; 0.4839 0.9937 0.4973; 0.5151 0.2590 0.2504; 0.2595 0.9930 0.7501; 0.2673 0.4885 0.7504; 0.2677 0.4925 0.2521; 0.2336 0.2569 0.5001", "O": "0.8579 0.8483 0.8728; 0.8829 0.8513 0.6241; 0.8692 0.8544 0.3780; 0.8800 0.8511 0.1337; 0.9308 0.5942 0.8234; 0.8241 0.5922 0.5551; 0.9375 0.5879 0.3133; 0.8126 0.5879 0.0619; 0.8731 0.3442 0.8767; 0.8854 0.3510 0.6204; 0.8652 0.3557 0.3751; 0.8841 0.3598 0.1268; 0.9296 0.0871 0.8007; 0.8127 0.0833 0.5618; 0.9356 0.0901 0.3229; 0.8121 0.0945 0.0793; 0.6144 0.8592 0.8735; 0.6288 0.8884 0.6245; 0.6149 0.8904 0.3757; 0.6321 0.8997 0.1275; 0.5835 0.6449 0.5954; 0.6846 0.6627 0.3197; 0.5716 0.6571 0.0730; 0.6134 0.3906 0.8772; 0.6285 0.3807 0.6199; 0.6172 0.3954 0.3751; 0.6332 0.3935 0.1261; 0.6773 0.1491 0.8267; 0.5671 0.1537 0.5738; 0.6810 0.1598 0.3234; 0.5625 0.1602 0.0705; 0.3620 0.8555 0.8714; 0.3786 0.8563 0.6192; 0.3646 0.8542 0.3709; 0.3869 0.8553 0.1213; 0.4484 0.5915 0.8257; 0.3270 0.5959 0.5756; 0.4370 0.5928 0.3273; 0.3216 0.5922 0.0728; 0.3675 0.3552 0.8756; 0.3848 0.3545 0.6260; 0.3688 0.3575 0.3775; 0.3829 0.3557 0.1259; 0.4326 0.0857 0.8164; 0.3159 0.0901 0.5699; 0.4333 0.0893 0.3188; 0.3169 0.0888 0.0681; 0.1199 0.8846 0.8694; 0.1328 0.8928 0.6211; 0.1163 0.8946 0.3749; 0.1410 0.8874 0.1285; 0.1880 0.6535 0.8227; 0.0725 0.6550 0.5702; 0.1845 0.6591 0.3227; 0.0665 0.6613 0.0698; 0.1183 0.3929 0.8754; 0.1346 0.3935 0.6259; 0.1178 0.3940 0.3754; 0.1367 0.4012 0.1259; 0.1792 0.1570 0.8271; 0.0672 0.1580 0.5705; 0.1864 0.1589 0.3205; 0.0718 0.1717 0.0766"}}, "notes_on_the_results": {"doubts": ["In every method the tetragonal cell has distorted with the cell's own period, and only 42 to 53% of the Hf and Zr that could have eight bonds keep them. That can halve its permittivity.", "The tetragonal phase's ions don't respond linearly to fields of ±1 MV/cm in r²SCAN+rVV10, so its linear values may hold only for much smaller ones."]}, "run_times": ["one phase's search with PET-MAD, and its r²SCAN+rVV10 relaxations in our DFT code, 3 runs (95 atoms): 742 to 1,183 s each on 4 vCPUs (AMD EPYC).", "one phase's search with PET-MAD, and its r²SCAN+rVV10 relaxations in our DFT code, 3 runs (95 atoms): 990 to 1,375 s each on 8 vCPUs (AMD EPYC).", "one phase's r²SCAN+rVV10 relaxations in our DFT code as a clamped film, with starts and steps from PET-MAD, 3 runs (95 atoms): 112 to 903 s each on 8 vCPUs (AMD EPYC, Intel Xeon).", "r²SCAN+rVV10 relaxations and responses to fields and strains, for 3 phases, in our DFT code (95 atoms): 6,489 s on 16 vCPUs (Intel Xeon Platinum 8488C).", "the phases relaxed again in r²SCAN, in our DFT code, with steps from PET-MAD (95 atoms): 173 s on 8 vCPUs (AMD EPYC).", "r²SCAN relaxations and responses to fields and strains, for 3 phases, in our DFT code (95 atoms): 3,245 s on 16 vCPUs (AMD EPYC 9755).", "the phases relaxed again in PBEsol, in our DFT code, with steps from PET-MAD (95 atoms): 110 s on 8 vCPUs (AMD EPYC).", "PBEsol relaxations and responses to fields and strains, for 3 phases, in our DFT code (95 atoms): 1,521 s on 16 vCPUs (AMD EPYC).", "the phases relaxed again in LDA, in our DFT code, with steps from PET-MAD (95 atoms): 134 s on 8 vCPUs (AMD EPYC).", "LDA relaxations and responses to fields and strains, for 3 phases, in our DFT code (95 atoms): 1,839 s on 16 vCPUs (AMD EPYC 9755).", "HSE06 single points in our DFT code, with a search for lower electronic states (95 atoms): 29 s on one H100."]}